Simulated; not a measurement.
{"formula": "SrSi2O5", "space_group": "Cmce", "property": "Seebeck coefficient against doping and temperature", "of": {"carriers": "electrons"}, "method": {"name": "Boltzmann equation at a constant relaxation time, on HSE06's bands with spin–orbit coupling, as our own script fitted them to its levels and r²SCAN's", "program": "The DFT code and BoltzTraP2 26.3.1", "known_error": "In our only tests with gaps over 1 eV in r²SCAN, on three oxides and TiCoSb, whose gaps reach 2.2 eV, it fell short of all 14 measured coefficients, typically by a third. Our checks add no k-points between the lines that a note describes, so a value can occasionally be off by several times what they show, above all where many bands cross near an edge, as in a supercell."}, "notes": ["Each mass is that of one parabolic band with as many electrons and the same conductivity or Seebeck coefficient.", "The values without an axis are for grains of all orientations side by side.", "While one sign of carrier conducts, the coefficient depends on how the relaxation time changes with energy, and not on its length. The second set of values has scattering in proportion to the density of states, which in doped crystals missed measurements by more, nearly always falling short, and sometimes had the wrong sign.", "The highest power factor is sought among the dopings of 10¹⁷ to 10²¹ per cm³ that give the coefficient the carriers' own sign, and leave the Fermi level within 0.5 eV of the gap.", "Doping only moves the Fermi level in the static crystal's bands, which is crude at 10²¹ per cm³. Phonon drag and polarons are left out, and whether the crystal can be so doped or so heated isn't calculated.", "The remaining notes are on the crystal's structure and ground state.", "The gap in r²SCAN is typically 20 to 30% too narrow, by our tests."], "caution": "The crystal's structure or ground state is in some doubt; see the notes after the results.", "structure": {"cell": {"a": 5.242, "b": 9.29, "c": 13.467}, "sites": [["Sr", "8f", 0, 0.1591, 0.0836], ["Si", "8f", 0, 0.008, 0.6381], ["Si", "8f", 0, 0.1764, 0.8172], ["O", "8e", 0.25, 0.2515, 0.25], ["O", "8f", 0, 0.0144, 0.7569], ["O", "8f", 0, 0.1626, 0.3977], ["O", "16g", 0.2455, 0.0924, 0.9066]], "relaxed_in": "r²SCAN", "starting_structure": "a measured one from the Crystallography Open Database"}, "values": {"net_doping_per_cm3": [1e+18, 1e+19, 1e+20, 1e+21], "seebeck_coefficient_microvolt_per_K": {"300 K": [-388, -198, -62, null], "600 K": [-478, -283, -114, null], "900 K": [-532, -335, -154, null]}, "seebeck_coefficient_with_scattering_by_density_of_states_microvolt_per_K": {"300 K": [-343, -158, -39, null], "600 K": [-431, -238, -79, null], "900 K": [-483, -287, -112, null]}, "seebeck_coefficient_by_axis_microvolt_per_K": {"a": {"300 K": [-388, -198, -61, null], "600 K": [-478, -283, -113, null], "900 K": [-532, -335, -154, null]}, "b": {"300 K": [-388, -199, -61, null], "600 K": [-478, -283, -113, null], "900 K": [-532, -335, -154, null]}, "c": {"300 K": [-387, -198, null, null], "600 K": [-478, -284, -115, null], "900 K": [-532, -336, -154, null]}}, "conductivity_over_relaxation_time_1e18_per_ohm_m_s": {"300 K": [0.064, 0.64, 6.1, null], "600 K": [0.063, 0.62, 6.1, null], "900 K": [0.061, 0.61, 6.0, null]}, "conductivity_over_relaxation_time_by_axis_1e18_per_ohm_m_s": {"a": {"300 K": [0.068, 0.68, 6.5, null], "600 K": [0.066, 0.66, 6.4, null], "900 K": [0.065, 0.64, 6.3, null]}, "b": {"300 K": [0.075, 0.75, 7.2, null], "600 K": [0.073, 0.73, 7.1, null], "900 K": [0.072, 0.71, 7.0, null]}, "c": {"300 K": [0.05, 0.49, 4.6, null], "600 K": [0.048, 0.48, 4.7, null], "900 K": [0.047, 0.47, 4.6, null]}}, "fermi_level_above_the_conduction_band_bottom_eV": {"300 K": [-0.05, 0.02, 0.17, null], "600 K": [-0.16, -0.03, 0.16, null], "900 K": [-0.28, -0.1, 0.14, null]}, "conductivity_mass_in_electron_masses": {"300 K": [0.44, 0.44, 0.46, null], "600 K": [0.45, 0.45, 0.47, null], "900 K": [0.46, 0.46, 0.47, null]}, "seebeck_mass_in_electron_masses": {"300 K": [0.44, 0.44, 0.45, null], "600 K": [0.44, 0.44, 0.45, null], "900 K": [0.45, 0.45, 0.46, null]}, "highest_power_factor_over_relaxation_time_1e10_W_per_m_K2_s": {"300 K": 2.8, "600 K": 7.9, "900 K": 14}, "doping_at_that_power_factor_per_cm3": {"300 K": 3e+19, "600 K": 8e+19, "900 K": 1e+20}, "seebeck_coefficient_at_that_power_factor_microvolt_per_K": {"300 K": -133, "600 K": -128, "900 K": -133}, "gap_of_these_bands_eV": 6.23}, "ground_state": {"method": "r²SCAN", "program": "dft", "energy_above_hull_meV_per_atom": 117, "magnetic_order": "none"}, "notes_on_the_results": {"notes": ["The bands are r²SCAN's, corrected by a fit to HSE06's own levels at 36 k-points. Near the edges the fit misses a point that is left out of it by about 2 meV, on average.", "The bands have a gap of 6.23 eV, against a gap of 5.20 eV in r²SCAN with spin–orbit coupling.", "The sums count the calculated bands' states within 1.2 eV of the band edges, with BoltzTraP2's limit on the Fermi function's argument (fd._FD_XMAX) set to 60. For the second set, our script finds the mean squared velocity at each energy in bins of 0.005 meV, on up to eight randomly shifted k-meshes.", "BoltzTraP2 interpolated the bands from 210 k-points that symmetry leaves distinct, and misses further points near the edges by about 1 meV. The crystal's lattice planes lie up to 13.5 Å apart, so each k-point near a band edge was put on a line of 12 across the zone, at right angles to those planes. As a check, the sums were repeated with lines of half as many, and with a Fourier series that is smoother from one line to the next, each time with other random shifts. That changes the given tables of Seebeck coefficients and conductivities by 5% or less, with a coefficient's size taken as at least 86 μV/K and at most 500. Any that it changes by over 5%, or doesn't give, is null, as is an axis's coefficient wherever its conductivity is. So is any mass or power factor that rests on one, or itself changes by over 10%, or whose best doping isn't settled.", "A Seebeck coefficient is also null where the Fermi level would lie over 0.5 eV beyond the gap, which wasn't calculated.", "The remaining notes are on the crystal's structure and ground state.", "Learned potentials relaxed some other structures of this formula and put them higher, and DFT didn't calculate them, so one may still be lower."]}, "run_times": {"this_property": ["r²SCAN+SOC single point with band energies, 7 runs (32 atoms, 30 k-points): from 16 s (bands at 7 k-points) to 3.0 min (bands at 61 k-points) on 16 vCPUs, summing to 8.6 min.", "Gaussian-process model of a hybrid's correction to the bands, 3 runs: 1 to 2 s each on 4 vCPUs (AMD EPYC), summing to 4 s.", "HSE06+SOC single point with band energies, 3 runs (32 atoms, 12 k-points, light settings): from 1.9 min (bands at 9 k-points) to 3.1 min (bands at 12 k-points) on 32 vCPUs (AMD EPYC), summing to 7.0 min.", "BoltzTraP2, band interpolation and Boltzmann transport, 3 runs (32 atoms, 15 bands): from 23 s to 28 s (both of those: 210 irreducible k-points) on 4 vCPUs (AMD EPYC), summing to 75 s.", "Together these used 6.1 vCPU-hours."]}}